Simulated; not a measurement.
{"formula": "Na4LiBiO5", "space_group": "C2/m", "property": "electric field gradients and quadrupole couplings", "method": {"name": "r²SCAN", "program": "dft", "known_error": "In our tests on 74 crystals, 83 quadrupole couplings of various elements lay typically 10% from the measured ones, and within 25% four times in five, though small ones can be far off."}, "notes": ["The gradients are for atoms at rest. Vzz is the tensor's principal value of largest size. A coupling is the size of eQVzz/h, for the isotope's tabulated quadrupole moment Q (Stone, IAEA, INDC(NDS)-0833, 2021, and for Bi arXiv:2503.19488). A site's number counts its element's sites in the structure's order. The gradients are calculated with harder PAW data than usual, which can change the gradients at elements other than Bi by about a tenth.", "Spin–orbit coupling is left out, which can move the gradients at and beside Bi. In our tests it moved some heavy elements' by next to nothing, and Bi's in Bi₂Se₃ by over half.", "The remaining notes are on the crystal's structure and ground state.", "The gap in r²SCAN is typically 20 to 30% too narrow, by our tests."], "values": {"sites": {"Na1": {"Vzz_1e21_V_per_m2": 1.83, "asymmetry": 0.35, "isotope": "23Na", "quadrupole_coupling_size_MHz": 4.6, "highest_NQR_line_MHz": 2.35}, "Na2": {"Vzz_1e21_V_per_m2": 2.07, "asymmetry": 0.28, "isotope": "23Na", "quadrupole_coupling_size_MHz": 5.2, "highest_NQR_line_MHz": 2.63}, "Li": {"Vzz_1e21_V_per_m2": 0.42, "asymmetry": 0.49, "isotope": "7Li", "quadrupole_coupling_size_MHz": 0.41, "highest_NQR_line_MHz": 0.213}, "Bi": {"Vzz_1e21_V_per_m2": 51.2, "asymmetry": 0.12, "Vzz_axis": "along b (towards a neighbouring O)", "isotope": "209Bi", "quadrupole_coupling_size_MHz": 522, "highest_NQR_line_MHz": 86.9}, "O1": {"Vzz_1e21_V_per_m2": 12.0, "asymmetry": 0.03, "isotope": "17O", "quadrupole_coupling_size_MHz": 7.45, "highest_NQR_line_MHz": 2.24}, "O2": {"Vzz_1e21_V_per_m2": 10.7, "asymmetry": 0.05, "isotope": "17O", "quadrupole_coupling_size_MHz": 6.62, "highest_NQR_line_MHz": 1.98}, "O3": {"Vzz_1e21_V_per_m2": 11.1, "asymmetry": 0.03, "isotope": "17O", "quadrupole_coupling_size_MHz": 6.86, "highest_NQR_line_MHz": 2.06}}}, "structure": {"cell": {"a": 10.717, "b": 4.535, "c": 6.168, "beta": 108.4}, "sites": [["Na", "4i", 0.3063, 0, 0.1664], ["Na", "4i", 0.3224, 0, 0.6537], ["Li", "2a", 0, 0, 0], ["Bi", "2c", 0, 0, 0.5], ["O", "2d", 0, 0.5, 0.5], ["O", "4i", 0.1333, 0, 0.3148], ["O", "4i", 0.1464, 0, 0.8166]], "relaxed_in": "r²SCAN", "starting_structure": "a calculated one, made by putting other elements into a structure from the Materials Project or the Crystallography Open Database and relaxing it with the learned potential PET-OMat"}, "ground_state": {"method": "r²SCAN", "program": "dft", "energy_above_hull_meV_per_atom": 20, "magnetic_order": "none"}, "notes_on_the_results": {"notes": ["By Löwdin's projections, Bi's p orbital along the axis of Vzz holds 0.60 electrons, and the two across it 0.60 each on average. These counts move charge from anions to cations, so they compare only between sites with like neighbours, and to about 0.03 electron. In our tests an imbalance of under 0.2 electron followed the gradient poorly."]}, "run_times": {"this_property": ["r²SCAN single point with electric field gradients (11 atoms, 288 k-points, 800 eV cutoff): 51 s on 4 vCPUs (Intel Xeon).", "r²SCAN single point (11 atoms, 288 k-points): 16 s on 4 vCPUs (AMD EPYC).", "Together these used 4.5 vCPU-minutes."]}}